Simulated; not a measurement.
{"formula": "TiIrPdGa", "space_group": "I-4m2", "property": "Mössbauer parameters", "of": {"nucleus": "193Ir"}, "method": {"name": "r²SCAN", "program": "dft", "known_error": "These runs use's own PAW data, which differ from the ground state's."}, "notes": ["Spin–orbit coupling is left out, which can move the gradients at and beside Ir. In our tests it moved some heavy elements' by next to nothing, and Bi's in Bi₂Se₃ by over half."], "values": {"sites": {"Ir": {"isomer_shift_mm_per_s": 0.17, "quadrupole_splitting_mm_per_s": -1.24, "Vzz_1e21_V_per_m2": -8.04, "asymmetry": 0, "Vzz_axis": "along c"}}}, "structure": {"cell": {"a": 3.993, "c": 7.269}, "sites": [["Ti", "2a", 0, 0, 0], ["Ir", "2c", 0, 0.5, 0.25], ["Pd", "2d", 0, 0.5, 0.75], ["Ga", "2b", 0, 0, 0.5]], "relaxed_in": "r²SCAN", "starting_structure": "a calculated one from the Alexandria database"}, "ground_state": {"method": "r²SCAN", "program": "dft", "energy_above_hull_meV_per_atom": 21, "magnetic_order": "none"}, "notes_on_the_results": {"notes": ["The parameters are for atoms at rest. Velocities are for the γ ray of 73 keV. The splitting has the sign of eQVzz, for the ground level's tabulated quadrupole moment Q of +751 mb (Stone, IAEA, INDC(NDS)-0833, 2021).", "By Löwdin's projections in the DFT code, Ir's d orbitals hold 8.06 electrons, and dxy + dx²−y² − (dxz + dyz)/2 − dz² is 0.00, with z along the axis of Vzz. These counts move charge from anions to cations, so they compare only between sites with like neighbours, and to about 0.03 electron. A positive imbalance makes Vzz more positive, but uneven p orbitals, which aren't counted, often outweigh it.", "The isomer shift is against Ir metal, from the density at the nucleus by a straight line that is fitted to the measured shifts of 7 sites. So few sites make the known error itself unsure, and five of them are complex ions, which we calculated in salts of our own choice."]}, "run_times": {"this_property": ["r²SCAN single point with electric field gradients (4 atoms, 18,000 k-points): 2.9 min on 4 vCPUs (Intel Xeon).", "r²SCAN single point with electric field gradients on a coarser k-mesh as a check (4 atoms, 6,912 k-points): 64 s on 4 vCPUs (Intel Xeon).", "r²SCAN single point (4 atoms, 3,888 k-points): 33 s on 4 vCPUs (AMD EPYC).", "Together these used 18 vCPU-minutes."]}}